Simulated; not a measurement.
{"formula": "Bi4SeS5", "space_group": "C2/m", "property": "refractive index and optical absorption", "method": {"name": "r²SCAN with spin–orbit coupling, by independent particles, with the shift that would give HSE06's gap without the coupling, and without excitons, local fields or phonons", "program": "dft", "known_error": "In our tests it missed 15 measured gaps of compounds of Tl, Pb or Bi by 0.4 eV on average, mostly too low, and eight refractive indices were 4% too high."}, "notes": ["Each transition is smeared by 0.1 eV, which limits how well an onset is placed.", "The remaining notes are on the crystal's structure and ground state.", "The ground state's two gaps alone don't show whether spin–orbit coupling has inverted the bands.", "Without spin–orbit coupling, the gap in r²SCAN+rVV10 of a compound of Pb, Bi or Po can be far wider than the real one, as it is in PbTe and Bi₂Te₃.", "With spin–orbit coupling a gap in r²SCAN+rVV10 is usually too narrow, unless the bands are inverted, so it needn't be nearer the real one than the gap without."], "values": {"refractive_index_at_long_wavelengths": 4.57, "electronic_permittivity": 20.9, "refractive_index_at_589_nm": 4.08, "refractive_index_at_589_nm_by_polarisation": {"at 6° from c": 3.89, "along b": 4.18, "nearly perpendicular to the bc plane": 4.29}, "birefringence_at_long_wavelengths": 0.963, "birefringence_at_589_nm": 0.399, "abbe_number": null, "onset_of_direct_absorption_at_1_per_μm_eV": 0.48, "onset_above_band_gap_eV": 0.0, "onset_of_direct_absorption_at_10_per_μm_eV": 1.12, "direct_absorption_at_589_nm_per_μm": 53, "efficiency_of_an_ideal_solar_cell_0.5_μm_thick_by_direct_absorption_percent": 13.6}, "structure": {"cell": {"a": 17.618, "b": 4.066, "c": 8.15, "beta": 105.84}, "sites": [["Bi", "4i", 0.1827, 0, 0.1146], ["Bi", "4i", 0.4844, 0, 0.7229], ["Se", "2a", 0, 0, 0], ["S", "2c", 0, 0, 0.5], ["S", "4i", 0.3377, 0, 0.1353], ["S", "4i", 0.3327, 0, 0.6524]], "relaxed_in": "r²SCAN+rVV10", "starting_structure": "a calculated one from the Alexandria database"}, "ground_state": {"method": "r²SCAN+rVV10", "program": "dft", "energy_above_hull_meV_per_atom": 102, "magnetic_order": "none"}, "notes_on_the_results": {"notes": ["Every transition is moved up by 0.18 eV, which without the coupling would make the least direct gap 1.03 eV, as in HSE06. The coupling narrows r²SCAN's least direct gap by 0.55 eV, to 0.30 eV, which the shift makes 0.48 eV. It narrows r²SCAN's band gap by 0.51 eV, and the same change turns the 0.99 eV in HSE06 into 0.48 eV.", "Some polarisation reaches 1 per μm at 0.48 eV, and at 0.72 eV all of them do, a spread of 0.24 eV. The first polarisation lies along b and the last perpendicular to the bc plane, 90° apart.", "Up to 7 eV, the mean ε₂, smoothed, has a peak of 20 at 2.0 eV.", "Light of 589 nm lies above the direct gap, so the index there is the real part of a complex one, which we haven't tested and which can change fast with the wavelength. The mean index doesn't rise from 656 nm to 486, where it is 4.37 and 3.58, so it has no Abbe number.", "Sunlight (AM1.5G) offers 66.8 mA/cm² above the band gap of 0.48 eV, of which a film 500 nm thick on a mirror, with no reflection at its front, absorbs 66.3. With only the radiative loss of a perfect absorber with that gap, a film's efficiency would be 13.6%.", "Without the coupling, by the same functional and shift, absorption would reach 1 per μm at 1.20 eV, which is 0.21 eV above its band gap of 0.99 eV; the spread between polarisations would be 0.23 eV; at 589 nm the absorption would be 42 per μm and the index 4.55; a film's efficiency would be 26.8%."]}, "run_times": {"this_property": ["r²SCAN single point, 2 runs (10 atoms): 6 s (36 k-points) and 20 s (160 k-points) on 4 vCPUs (Intel Xeon).", "r²SCAN single point with band energies, 3 runs (10 atoms, 96 k-points): from 10 s (bands at 15 k-points) to 59 s (bands at 157 k-points) on 4 vCPUs (Intel Xeon), summing to 97 s.", "HSE06 single point with band energies (10 atoms, 80 k-points, bands at 10 k-points): 43 s on 16 vCPUs (AMD EPYC).", "r²SCAN+SOC single point with band energies (10 atoms, 60 k-points, with a search for the band edges over many further k-points): 23 s on 16 vCPUs (AMD EPYC).", "r²SCAN+SOC ground state and band symmetries (10 atoms, 144 k-points): 66 s on 16 vCPUs (AMD EPYC).", "r²SCAN+SOC single point with independent-particle optics (10 atoms, 200 k-points, 1,600-point k-mesh for the optics, 102 empty bands): 16 min on 32 vCPUs (AMD EPYC).", "r²SCAN single point with independent-particle optics (10 atoms, 200 k-points, 1,600-point k-mesh for the optics, 51 empty bands): 1.9 min on 16 vCPUs (AMD EPYC).", "r²SCAN single point with independent-particle optics (10 atoms, 135 k-points, 51 empty bands): 9.2 min on 4 vCPUs (AMD EPYC).", "Together these used 11 vCPU-hours."]}}